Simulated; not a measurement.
{"formula": "BaMn2P2", "space_group": "I4/mmm", "property": "phonon spectrum", "method": {"name": "harmonic phonons by finite displacements in r²SCAN", "program": "The DFT code for the forces and phonopy 4.13 for the interpolation, with our own scripts for the force constants and sums", "known_error": "In our tests of r²SCAN on magnetic insulators, mostly with a U, the highest optical frequency at Γ, without any longitudinal shift, was typically 1% from the measured one and at worst 35% (17 crystals), and the entropy, which lacks the spins' part, up to 22% too low (4)."}, "notes": ["The force constants are from frozen waves at 10 distinct wavevectors, on a superlattice that is at least 11 Å across.", "The LO–TO splitting is from Born charges and ε∞ found by perturbation theory with PBEsol+U, on the crystal as relaxed in PBEsol+U, with a U of 3.9 eV on Mn, so the longitudinal modes and the highest frequency are less sure than the rest.", "The optical frequencies at Γ are without the shift of the longitudinal modes.", "The sums over the modes are given whether or not the crystal survives to each temperature, and leave out anharmonicity, thermal expansion and the spins' part.", "An instability between the calculated wavevectors could be missed, as could a weak one to a uniform strain.", "The Debye temperature is that of a Debye spectrum with the same mean frequency, and can lie far from the usual one, which rests on the sound waves.", "The dispersion's lines are in the reciprocal axes of the conventional cell, and run from Γ up to the wave that doubles the primitive cell. A point with * is interpolated, which is least sure for the lowest branches, and can make a real mode imaginary. At ζ = 0 the longitudinal modes have their shift for that direction.", "Wavevectors q are in the reciprocal axes of the conventional cell.", "The remaining notes are on the crystal's structure and ground state.", "r²SCAN can choose the wrong magnetic order, or give one to a crystal that really has none."], "caution": "The crystal's structure or ground state is in some doubt; see the notes after the results.", "structure": {"cell": {"a": 4.036, "c": 13.07}, "sites": [["Ba", "2a", 0, 0, 0], ["Mn", "4d", 0, 0.5, 0.25], ["P", "4e", 0, 0, 0.3544]], "relaxed_in": "r²SCAN", "starting_structure": "a calculated one from the Materials Project"}, "values": {"has_imaginary_modes": false, "highest_frequency_cm-1": 335, "optical_frequencies_at_gamma_cm-1": [75, 75, 112, 164, 164, 170, 283, 288, 288, 288, 288, 310], "highest_longitudinal_frequency_at_gamma_cm-1": 335, "frequencies_at_zone_boundary_cm-1": {"q = (1/2, 0, 1/2)": [47, 72, 91, 117, 126, 129, 132, 197, 198, 272, 273, 285, 288, 297, 304], "q = (0, 0, 1)": [53, 53, 55, 55, 98, 105, 163, 163, 175, 265, 287, 287, 290, 290, 334], "q = (1/2, 1/2, 0)": [68, 89, 91, 125, 126, 169, 172, 173, 182, 259, 265, 285, 287, 296, 315]}, "dispersion_cm-1": {"(ζ, 0, 0)": {"ζ = 0": [0, 0, 0, 75, 93, 112, 164, 164, 170, 283, 288, 288, 288, 310, 335], "ζ = 1/4*": [44, 47, 83, 90, 105, 111, 157, 179, 184, 274, 282, 287, 288, 304, 323], "ζ = 1/2": [47, 72, 92, 111, 129, 130, 132, 198, 198, 268, 279, 285, 288, 293, 306], "ζ = 3/4*": [50, 74, 77, 86, 105, 110, 157, 181, 187, 258, 286, 288, 288, 298, 323], "ζ = 1": [53, 53, 55, 55, 98, 105, 163, 163, 175, 265, 287, 287, 290, 290, 334]}, "(ζ, ζ, 0)": {"ζ = 0": [0, 0, 0, 75, 93, 112, 164, 164, 170, 283, 288, 288, 288, 310, 335], "ζ = 1/8*": [32, 44, 61, 81, 104, 107, 169, 170, 174, 277, 283, 287, 288, 308, 330], "ζ = 1/4": [60, 73, 81, 98, 101, 146, 176, 177, 179, 267, 274, 285, 285, 306, 320], "ζ = 3/8*": [69, 86, 87, 112, 116, 175, 175, 176, 177, 260, 267, 284, 284, 301, 315], "ζ = 1/2": [68, 89, 91, 125, 126, 169, 172, 173, 182, 259, 265, 285, 287, 296, 315]}, "(0, 0, ζ)": {"ζ = 0": [0, 0, 0, 75, 75, 141, 164, 164, 170, 283, 288, 288, 288, 288, 329], "ζ = 1/4*": [15, 15, 28, 73, 73, 138, 164, 164, 171, 280, 287, 287, 289, 289, 328], "ζ = 1/2": [30, 30, 54, 69, 69, 132, 164, 164, 172, 273, 287, 287, 289, 289, 329], "ζ = 3/4*": [43, 43, 63, 63, 79, 119, 163, 163, 174, 267, 287, 287, 290, 290, 332], "ζ = 1": [53, 53, 55, 55, 98, 105, 163, 163, 175, 265, 287, 287, 290, 290, 334]}}, "density_of_states": {"bin_width_cm-1": 20, "percent_of_modes": [0, 1, 5, 10, 8, 10, 4, 4, 10, 9, 0, 0, 2, 9, 19, 7, 2]}, "mean_frequency_cm-1": 188, "mean_frequency_by_element_cm-1": {"Ba": 75, "Mn": 183, "P": 248}, "debye_temperature_of_the_mean_frequency_K": 360, "widest_gap_cm-1": 54, "branch_groups": [{"branches": 9, "range_cm-1": [0, 198], "kinetic_energy_percent": {"Mn": 50, "Ba": 33, "P": 17}}, {"branches": 6, "range_cm-1": [252, 335], "kinetic_energy_percent": {"P": 75, "Mn": 25}}], "zero_point_energy_meV_per_atom": 34.9, "vibrational_free_energy_meV_per_atom": {"50 K": 34, "100 K": 31, "200 K": 13, "298 K": -16, "600 K": -145, "1000 K": -375}, "vibrational_entropy_J_per_K_mol_atoms": {"50 K": 3.6, "100 K": 10.8, "200 K": 23.3, "298 K": 32.1, "600 K": 48.8, "1000 K": 61.4}, "isochoric_heat_capacity_J_per_K_mol_atoms": {"50 K": 6.8, "100 K": 14.4, "200 K": 21.0, "298 K": 23.0, "600 K": 24.4, "1000 K": 24.8}, "isochoric_specific_heat_at_298_K_J_per_g_K": 0.372, "mean_on_site_force_constant_N_per_m": {"Ba": 49, "Mn": 126, "P": 121}, "rms_displacement_along_one_axis_at_298_K_Å": {"Ba": 0.109, "Mn": 0.088, "P": 0.089}, "rms_displacement_along_one_axis_at_0_K_Å": {"Ba": 0.042, "Mn": 0.045, "P": 0.051}, "rms_displacement_by_axis_at_298_K_Å": {"Ba": {"c": 0.109, "perpendicular to c": 0.109}, "Mn": {"c": 0.099, "perpendicular to c": 0.082}, "P": {"c": 0.091, "perpendicular to c": 0.087}}}, "measured": ["The measured heat capacity is 24.54 J/(K·mol of atoms), at 291 K, by calorimetry (Jacobs and Pandey, arXiv:2402.06432, 2024).", "A measured heat capacity is at constant pressure, and so tends to lie above one at constant volume. It also includes any share of the spins and of the conduction electrons.", "Measured: Debye temperature 348 K (ThCr2Si2-type tetragonal, single crystal, calorimetric, low-temperature heat capacity).", "Measured: heat capacity 122.7 J/(mol K), or 24.54 J/(K·mol of atoms) (ThCr2Si2-type tetragonal, single crystal, 291 K, heat capacity).", "Measured: heat capacity 122.7 J/(mol K) (ThCr2Si2-type tetragonal, single crystal, 291 K, heat capacity)."], "ground_state": {"method": "r²SCAN", "program": "dft", "energy_above_hull_meV_per_atom": 0, "magnetic_order": "antiferromagnetic"}, "notes_on_the_results": {"notes": ["The zone's boundary is listed only where a wave doubles the cell. The softest mode there has 100% of its kinetic energy on Ba, and moves the atoms mostly perpendicular to c. Ba moves furthest.", "The forces are those of its calculated antiferromagnetic order at 0 K.", "The remaining notes are on the crystal's structure and ground state.", "Without a U, the gap in r²SCAN of a compound with moments on an open d shell can be several times too narrow."]}, "run_times": {"this_property": ["r²SCAN single point (5 atoms, 512 k-points, spin-polarised): 26 s on 4 vCPUs (AMD EPYC).", "r²SCAN single point, 35 runs (spin-polarised): from 17 s (5 atoms, 512 k-points) to 2.1 min (20 atoms, 128 k-points) on 16 vCPUs (AMD EPYC), summing to 39 min.", "PBEsol+U single point, 3 runs (5 atoms, spin-polarised): from 6 s (100 k-points) to 13 s (512 k-points) on 4 vCPUs (AMD EPYC), summing to 30 s.", "PBEsol+U relaxation (5 atoms, 200 k-points, spin-polarised, 6 steps): 12 s on 4 vCPUs (AMD EPYC).", "PBEsol+U single point with band energies, 2 runs (5 atoms, 400 k-points, spin-polarised): 10 s (bands at 9 k-points) and 23 s (bands at 112 k-points) on 4 vCPUs (AMD EPYC).", "PBEsol+U DFPT permittivity and Born charges with their ground state (5 atoms, 400 k-points, 800-point k-mesh for the field's response in a reduced basis, 1,536-point k-mesh for the sum of the electric susceptibility, spin-polarised): 4.9 min on 16 vCPUs (Intel Xeon).", "phonopy, phonon spectrum and thermal properties from given force constants (5 atoms): 2 s on 4 vCPUs (Intel Xeon).", "phonopy, phonon density of states from given force constants (5 atoms): 2 s on 4 vCPUs (Intel Xeon).", "phonopy, phonon dispersion from given force constants (5 atoms): 1 s on 4 vCPUs (Intel Xeon).", "Together these used 12 vCPU-hours."]}}